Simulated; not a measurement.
{"material": "Cmcm TiSi₂(010) on Im-3m Mo(100)", "family": "joints between two conductors", "design": {"substrate": "Mo", "film": "TiSi2 Cmcm", "fit": 1}, "method": "One abrupt interface between two stoichiometric slabs in vacuum, at 0 K, with the film strained to the substrate. Each crystal was relaxed beforehand in r²SCAN+rVV10 in VASP. The learned potential PET-MAD ranked its faces and endings, and with D3 chose the arrangement, and but for a ferromagnet set the film's thinning and inner displacements and each slab's far face, which DFT holds as they are. r²SCAN+rVV10 in our DFT code (PAW, 480 eV, dipole correction) relaxed up to 6 Å on each side of the interface, and the same atoms of each slab alone, for up to three pairs of endings. The values are those of the pair with the highest work of separation less what its two cuts cost in the potential.", "check_against_measurements": {"summary": "The works were compared with published values for 30 pairs. The 6 pairs of solid elements, whose values rest on estimated surface energies, were 0.27 J/m² off (root mean square), but the 24 of a metal on a carbide, nitride or boride, mostly measured as liquid drops and then raised by 28% (the median by which the solid metals' calculated surface energies exceed their liquids' measured surface tensions), were 1.3 J/m² too high on average, and their differences hardly beat predicting none (1.15 against 1.26 J/m²). The work functions of 41 faces, nearly all of elements, were 0.31 eV off, and 0.11 eV too low on average. Works between other compounds, and the distance, are unchecked. About a fifth of the library was added after this comparison: most of its magnets, ordered alloys and semimetals, every crystal of over 24 atoms, and those with Pr, Nd or a noble gas.", "properties": {"work of separation": {"bar": "missed, with an error in a change of 1.18 J/m², against a bar of 0.45 and 1.44 for predicting no change", "least_change_taken_as_resolved": "1.45 J/m²"}, "contact potential": {"bar": "missed, with an error in a change of 0.41 eV, against a bar of 0.30 and 0.82 for predicting no change", "least_change_taken_as_resolved": "0.45 eV"}}}, "known_limit": "Where a line on other endings gives only their values, their warnings weren't printed. Such an ending may have a field, charge in its bands, next to no gap or rearranged atoms, as about half of those in a test of junctions did.", "warnings": ["Nothing tests whether the two crystals would react, or whether this interface could be grown. Other faces, endings or oxygen contents can give very different values."], "caution": "Some of these results are doubtful; see the notes after them.", "substrate": {"formula": "Mo", "space_group": "Im-3m", "lattice_lengths_A": [3.149, 3.149, 3.149], "face": "(100)", "cells_in_the_ending": 1, "outer_planes_before_relaxing": "Mo, Mo at 1.6 Å", "bare_work_function_eV": 3.89}, "film": {"formula": "TiSi2", "space_group": "Cmcm", "lattice_lengths_A": [3.522, 13.501, 3.563], "face": "(010)", "cells_in_the_ending": 1, "outer_planes_before_relaxing": "Si, Ti at 0.6 Å, Si₂ at 2.6 Å", "bare_work_function_eV": 4.22}, "fit": "4 cells of TiSi₂(010) on 5 of Mo(100), with [001] along [02-1], in 49.6 Å² and 88 atoms; the film is strained by −0.1% and −1.2% in the plane and +0.4% along its normal", "values": {"work_of_separation_J_per_m2": 4.73, "shortest_distance_across_A": 2.43, "contact_potential_eV": 0.33}, "standard_errors": {"work_of_separation_J_per_m2": 0.11, "contact_potential_eV": 0.54, "shortest_distance_across_A": 0.03}, "definitions": {"work_of_separation_J_per_m2": "The energy to part the interface into two relaxed slabs, with the film still strained.", "shortest_distance_across_A": "The shortest distance between an atom of the substrate and one of the film.", "contact_potential_eV": "The film's work function less the substrate's, on the bare faces that join.", "standard_errors": "Rough allowances for tied endings, a field in a slab or charge in r²SCAN's bands. They aren't statistical, and leave out the method's own error."}, "search": ["the learned potential PET-MAD, with D3's dispersion, relaxed 30 placings of 3 pairs of endings, and has a work of separation of 4.74 J/m² for this one", "TiSi₂ ends, before relaxing and in one cell of its face, in Si, Ti at 0.6 Å, Si₂ at 2.6 Å"], "other_endings": ["in the same DFT with TiSi₂ ending in Si₂, Ti at 2.0 Å, Si at 2.6 Å, which ranks 0.11 J/m² behind: contact potential +1.42 eV and work of separation 4.78 J/m²", "in the same DFT with TiSi₂ ending in Ti, Si at 0.6 Å, Si at 2.2 Å, Ti at 2.8 Å, which ranks 0.34 J/m² behind: contact potential +0.08 eV and work of separation 4.52 J/m²", "another pair of endings ties with the first, in this ranking or in the potential's alone, so its values could have come first"], "bonding": "shortest distance across 2.43 Å (Si–Mo, the film's atom first); contacts within 1.17 times their covalent radii and 0.7 Å of both atoms' shortest: Si–Mo 40.3 per nm² at 2.43–2.84 Å, Ti–Mo 2.0 per nm² at 2.95 Å", "structure": {"cell_A": [[3.149, 6.298, 0.0], [-6.298, 3.149, 0.0], [0.0, 0.0, 38.4]], "symbols": "Mo Mo Mo Mo Mo Mo Mo Mo Mo Mo Mo Mo Mo Mo Mo Mo Mo Mo Mo Mo Mo Mo Mo Mo Mo Mo Mo Mo Mo Mo Mo Mo Mo Mo Mo Mo Mo Mo Mo Mo Si Ti Si Si Ti Si Si Ti Si Si Ti Si Si Ti Si Si Ti Si Si Ti Si Si Ti Si Si Ti Si Si Ti Si Si Ti Si Si Ti Si Si Ti Si Si Ti Si Si Ti Si Si Ti Si", "substrate_atoms": 40, "positions_from_the_learned_potential_A": [[-1.56, 4.73, 6.81], [-3.15, 3.15, 8.16], [-1.57, 4.72, 9.82], [-3.15, 3.15, 11.36], [-1.58, 4.72, 12.97], [-3.15, 3.15, 14.51], [-1.58, 4.72, 16.14], [-3.04, 3.08, 17.7], [-1.56, 7.88, 6.81], [-3.15, 6.3, 8.16], [-1.57, 7.87, 9.82], [-3.15, 6.3, 11.36], [-1.57, 7.87, 12.96], [-3.15, 6.3, 14.48], [-1.57, 7.86, 16.08], [-3.2, 6.2, 17.58], [-4.71, 4.73, 6.81], [-6.29, 3.15, 8.16], [-4.72, 4.72, 9.82], [0.0, 0.0, 11.36], [-4.72, 4.72, 12.95], [-0.0, 0.0, 14.48], [-4.72, 4.71, 16.07], [-3.13, 9.39, 17.54], [1.58, 4.73, 6.81], [0.0, 3.15, 8.16], [1.58, 4.72, 9.82], [0.0, 3.15, 11.36], [1.57, 4.73, 12.96], [-0.0, 3.16, 14.51], [1.56, 4.73, 16.08], [0.12, 3.31, 17.66], [-1.56, 1.58, 6.81], [0.0, 6.3, 8.16], [-1.57, 1.58, 9.82], [0.0, 6.3, 11.36], [-1.57, 1.58, 12.96], [-0.0, 6.31, 14.49], [-1.58, 1.61, 16.11], [-0.08, 6.41, 17.63], [-1.33, 0.79, 31.59], [-2.12, 3.15, 30.98], [-2.9, 1.58, 29.02], [-0.54, 2.37, 29.01], [-1.33, 0.79, 27.01], [-2.12, 3.15, 26.44], [-6.05, 3.15, 24.85], [-0.55, 2.38, 24.26], [-1.34, 0.8, 22.31], [-2.11, 3.17, 22.19], [-2.98, 1.51, 20.43], [-1.23, 1.68, 18.83], [0.24, 3.94, 31.59], [-0.54, 6.3, 30.98], [-1.33, 4.73, 29.02], [1.03, 5.52, 29.01], [0.25, 3.94, 27.01], [-0.54, 6.3, 26.44], [-4.48, 6.3, 24.85], [1.02, 5.5, 24.27], [0.23, 3.94, 22.22], [-0.55, 6.26, 22.26], [-1.3, 4.77, 20.05], [1.34, 5.15, 19.06], [-4.48, 2.36, 31.59], [-5.27, 4.73, 30.98], [-6.05, 3.15, 29.02], [-3.69, 3.94, 29.01], [-4.48, 2.37, 27.01], [-5.26, 4.73, 26.44], [-2.9, 1.58, 24.85], [-3.68, 3.95, 24.27], [-4.48, 2.38, 22.32], [-5.26, 4.74, 22.28], [-6.07, 3.17, 20.38], [-4.69, 4.6, 18.74], [-2.91, 5.51, 31.59], [-3.69, 7.87, 30.98], [-4.48, 6.3, 29.02], [-2.11, 7.09, 29.01], [-2.9, 5.51, 27.01], [-3.69, 7.88, 26.44], [-1.33, 4.73, 24.85], [-2.11, 7.08, 24.28], [-2.87, 5.5, 22.23], [-3.68, 7.88, 22.31], [-4.41, 6.34, 20.4], [-1.85, 7.56, 19.03]], "relaxed_positions_A": [[-1.56, 4.73, 6.81], [-3.15, 3.15, 8.16], [-1.57, 4.72, 9.82], [-3.15, 3.15, 11.36], [-1.56, 4.72, 12.98], [-3.13, 3.15, 14.49], [-1.55, 4.72, 16.14], [-3.06, 3.08, 17.62], [-1.56, 7.88, 6.81], [-3.15, 6.3, 8.16], [-1.57, 7.87, 9.82], [-3.15, 6.3, 11.36], [-1.57, 7.87, 12.98], [-3.13, 6.3, 14.49], [-1.55, 7.87, 16.1], [-3.19, 6.24, 17.61], [-4.71, 4.73, 6.81], [-6.29, 3.15, 8.16], [-4.72, 4.72, 9.82], [0.0, 0.0, 11.36], [-4.71, 4.72, 12.98], [0.01, 0.0, 14.46], [-4.7, 4.72, 16.1], [-3.12, 9.44, 17.51], [1.58, 4.73, 6.81], [0.0, 3.15, 8.16], [1.58, 4.72, 9.82], [0.0, 3.15, 11.36], [1.58, 4.72, 12.98], [0.01, 3.15, 14.49], [1.59, 4.72, 16.1], [0.1, 3.21, 17.62], [-1.56, 1.58, 6.81], [0.0, 6.3, 8.16], [-1.57, 1.58, 9.82], [0.0, 6.3, 11.36], [-1.57, 1.58, 12.98], [0.01, 6.3, 14.49], [-1.55, 1.58, 16.1], [-0.03, 6.37, 17.61], [-1.46, 0.8, 31.68], [-2.25, 3.16, 31.08], [-3.03, 1.59, 29.12], [-0.67, 2.38, 29.11], [-1.45, 0.8, 27.1], [-2.24, 3.16, 26.53], [-6.18, 3.16, 24.94], [-0.68, 2.39, 24.38], [-1.46, 0.8, 22.38], [-2.24, 3.19, 22.29], [-3.08, 1.58, 20.51], [-1.31, 1.68, 18.88], [0.12, 3.95, 31.68], [-0.67, 6.31, 31.08], [-1.45, 4.74, 29.12], [0.91, 5.53, 29.11], [0.12, 3.95, 27.1], [-0.67, 6.31, 26.53], [-4.61, 6.31, 24.94], [0.89, 5.52, 24.38], [0.1, 3.95, 22.29], [-0.68, 6.28, 22.31], [-1.46, 4.73, 19.94], [1.46, 4.98, 18.92], [-4.61, 2.37, 31.68], [-5.39, 4.73, 31.08], [-6.18, 3.16, 29.12], [-3.82, 3.95, 29.11], [-4.6, 2.38, 27.1], [-5.39, 4.74, 26.53], [-3.03, 1.59, 24.94], [-3.81, 3.96, 24.38], [-4.61, 2.39, 22.39], [-5.4, 4.74, 22.37], [-6.19, 3.16, 20.46], [-4.58, 4.52, 18.87], [-3.03, 5.52, 31.68], [-3.82, 7.88, 31.08], [-4.6, 6.31, 29.12], [-2.24, 7.1, 29.11], [-3.03, 5.52, 27.1], [-3.82, 7.89, 26.53], [-1.46, 4.74, 24.94], [-2.24, 7.09, 24.39], [-3.01, 5.51, 22.31], [-3.81, 7.89, 22.38], [-4.57, 6.32, 20.5], [-1.77, 7.73, 18.91]], "largest_force_eV_per_A": 0.042}, "notes_on_the_results": {"warnings": ["The interface has rearranged, moving an atom of Si in TiSi₂ by 1.3 Å. The work includes that, and another search could end elsewhere."]}, "run_times": ["structure search with the learned potential PET-MAD and D3 (88 atoms): 156 s on 16 vCPUs (AMD EPYC).", "r²SCAN+rVV10 relaxation of a slab in our DFT code, 7 runs (40 to 88 atoms): 23 to 120 s each on 16 vCPUs (AMD EPYC).", "r²SCAN+rVV10 single point of a slab in our DFT code, 7 runs (40 to 88 atoms): 23 to 230 s each on 16 vCPUs (AMD EPYC, Intel Xeon)."]}